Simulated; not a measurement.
{"formula": "Cr2AlB2", "space_group": "Cmmm", "property": "magnetic moments under pressure", "method": {"name": "r²SCAN, from cells of slightly less and more volume with the shape and atoms relaxed, at 0 K", "program": "dft", "known_error": "In our tests of r²SCAN on three strongly magnetic metals, the net moment's fall with pressure was within 12% of the measured one in two of them, but three times too small in YFe₂, and in 29 crystals whose d ln m/d ln V was 1 or more, another meta-GGA found no magnetic order in half, and typically differed by a factor of two in the rest."}, "notes": ["The remaining notes are on the crystal's structure and ground state.", "r²SCAN can give a metal moments that are too large, or that the real one lacks, and can choose the wrong order."], "structure": {"cell": {"a": 2.917, "b": 10.998, "c": 2.928}, "sites": [["Cr", "4i", 0, 0.1478, 0], ["Al", "2c", 0.5, 0, 0.5], ["B", "4j", 0, 0.2945, 0.5]], "relaxed_in": "r²SCAN", "starting_structure": "a calculated one from the Materials Project"}, "values": {"log_moment_slope_with_log_volume": 6.89, "hydrostatic_bulk_modulus_GPa": 205}, "ground_state": {"method": "r²SCAN", "program": "dft", "energy_above_hull_meV_per_atom": 0, "magnetic_order": "antiferromagnetic"}, "notes_on_the_results": {"notes": ["With 2% less and more volume (steps of 0.02 in ln V), and the shape and atoms relaxed, in the same magnetic order, the pressure changes by +4.30 and −3.88 GPa, which is a bulk modulus of 205 GPa. Each 1% of volume changes a by 0.29%, b by 0.32% and c by 0.39%.", "The integral of the spin density's size, which is 0.41 μB per atom, changes by −14.15% when squeezed and by +13.42% when stretched, so d ln m/d ln V is 6.89."]}, "run_times": {"this_property": ["r²SCAN relaxation in a fixed cell, 7 runs (10 atoms, 1,008 k-points, spin-polarised): from 11 s (1 step) to 24 s (3 steps) on 16 vCPUs (AMD EPYC), summing to 2.3 min."]}}